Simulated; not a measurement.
{"defect": "interstitial O", "place": "6.5 Å into the amorphous HfO₂ from interface 1, the upper (001) face of Si under HfO₂", "stack": "HfO₂ on Si(001)", "series": ["interstitial O in a stack of HfO₂ on Si(001), by its depth at interface 2, the lower (001) face of Si under HfO₂"], "model": "The clean cell has 237 atoms and is 10.9 × 10.9 Å in the plane. It repeats 17 Å of Si and 14 Å of amorphous HfO₂, with no vacuum. The cell is a periodic stack of 17 Å of Si(001), at its own r²SCAN lattice in the plane, and 14 Å of amorphous HfO₂, of about 10.0 g/cm³. The channel's two faces have 24 Si–O and 4 Si–H bonds, and 2 Si–Si between their own atoms. The film has just enough oxygen to close every shell. The learned potentials NEP89 and PET-MAD melted the film and cooled it over about 160 ps, with restraints that kept the faces' chosen bonds, the layers and a small dipole, and kept it from crystallising. It was chosen from several such quenches for a clean gap and a weak field in the channel, in r²SCAN. r²SCAN made and undid 24 defects in it, to let it settle, and relaxed its atoms and its period. A real interface has many local structures, and this is only one model.", "method": "Plane-wave PAW DFT in our DFT code, with waves that fade out about a cutoff of 510 eV and end at 561, the one k-point (¼, ¼, ¼) and 0.01 eV of Gaussian smearing. The meta-GGA r²SCAN and the screened hybrid HSE06 each relaxed all the atoms, at a fixed lattice. The learned potential PET-MAD, which knows no charge, relaxed 122 starts near this site and proposed 32 forms. Rough neutral single points, and then the relaxed states' orbitals, suggested which charges could be stable with the Fermi level between about -1.4 and 2.9 eV on HSE06's scale below. No charge past ±4 was tried, nor past ±2 in a cell that differs from the clean one only by an O atom or an added H. r²SCAN relaxed the likeliest forms, and some that were built by rule, with the charge 0, −1 or −2. In each charge that it held, it also relaxed any new form among the lowest two that another learned potential found from those forms and 32 or more distortions. That search had two rounds, whose starts and forms are counted together, repeats included. The second had more and other distortions, and handed up to twice as many forms to r²SCAN. HSE06 relaxed the lowest of them and further starts, with the charge 0, −1 or −2. Each charge's lowest state was then solved again, in every functional, with a free spin and a search for lower electronic states. A charge counts only if it stays at the defect. Its periodic images are removed by this study's own solution of Komsa and Pasquarello's model, with a Gaussian charge and a fitted dipole between layers of calculated permittivity, lined up at the far atoms. As a check, HSE06 relaxed each state again in a cell of twice the area, without that search. A layer's band edges are calculated apart, in the same functional on a k-mesh, and lined up by the potential at its inner atoms. They are the bulk material's, and lack a thin layer's confinement, though a monolayer's are those of the lone sheet. A crystal's have r²SCAN's shift from spin–orbit coupling, which nothing else has, and a glass's lie in the tails of its bands. No energy has vibrations or temperature.", "known_errors": "Against 10 measured levels of dangling bonds at Si and SiC under SiO₂, HSE06 was 0.58 eV off on average (28% of the gap). That failed our check, as it did no better between like cases than predicting no change. On Si its +1/0 levels were on average 0.31 eV too low (28%), and its 0/−1 levels 0.13 eV too high (12%). On SiC those of a C adatom over a second-layer C, which may not be the measured centre, were 2.01 eV too high (62%). Against 46 measured levels of main-group defects in bulk crystals, placed in the middle of such stacks' channels, HSE06 gave a value for 43, and was 0.13 eV off on average (7% of the gap). That missed our marks, but beat predicting no change between like cases. Against 24 measured levels of transition metals placed likewise, HSE06 was 0.18 eV off on average (13% of the gap). That passed our check. Against 9 measured levels in insulators, which are less surely assigned, HSE06 gave a value for 7, and was 0.54 eV off on average (8% of the insulator's calculated gap), mostly too low. That missed our marks, but beat predicting no change between like cases. Against 36 measured valence offsets at insulators, HSE06 was 0.73 eV off on average (36% of their size), mostly too low. That missed our marks, but beat predicting no change between like cases. HSE06's isotropic hyperfine couplings were a median of 22% from 9 measured ones. That missed our marks, but beat predicting no change between like cases. This stack's HSE06 barrier for holes from Si into amorphous HfO₂, as a mean over its interfaces, is 0.20 eV (8%) under the median of 6 laboratories' measurements, which span 0.6 eV. This stack's HSE06 barrier for electrons from the valence edge of Si into amorphous HfO₂, as a mean over its interfaces, is 0.07 eV (2%) under one laboratory's measurement. A 4×4 k-mesh moved r²SCAN's formation energies of seven defects by up to 0.03 eV (about 1%) in a stack on Si that is 12 Å wide, and a Si vacancy's by 0.18 eV (about 5%) in one of 11 Å. The search for forms had one round unless the method says two, and it can miss a lower one, above all in a glass. After one round, a harder search put some charge over 0.1 eV lower in r²SCAN in 18 of 70 random defects, by 0.55 eV on average (19% of those formation energies) and up to 1.3. After two, a third round did so in 8 of 50 others, by 0.47 eV on average (23% of those formation energies) and up to 1.0. A state with fewer than two unpaired electrons had our DFT code's light search for lower electronic states, and its standard one lowered none of 180 such states. In 139 defects, VASP's r²SCAN levels on the same structures differed by 0.02 eV on average (0.8% of the first layer's HSE06 gap).", "notes": ["In HSE06 these atoms have left their sites in the clean stack, by up to 1.5 Å: in charge −2, Hf148 and O221. The energies and levels of such a charge include that rearrangement.", "The defect may have further levels in its own layer's wider gap, since a charge whose orbital lies in the bands of Si can't be kept on it here.", "In charge −2 it lies 5.8 Å into the amorphous HfO₂ from interface 2, the lower (001) face of Si under HfO₂.", "At a level outside the gap of Si, one of the two charges would in time give its carrier to those bands. It stays at the defect here, since this thin cell's gap is wider or its own atoms hold it."], "conventions": "Edges, levels and orbitals count from each functional's own valence edge of Si, where that layer comes nearest to the defect. A formation energy has the Fermi level there, and exchanges atoms with O₂ molecules. Atoms keep their numbers in the clean stack. The near atoms' places count from the defect's centre, with z across the layers. Each is at its periodic image nearest that, so a bond may cross the cell's edge. An IAO charge is an atom's charge in our DFT code's intrinsic atomic orbitals. A distortion includes any shift of whole layers against each other, which so small a cell can exaggerate.", "band_edges_eV": {"HSE06": {"Si": {"valence": 0.0, "conduction": 1.13}, "amorphous HfO₂": {"valence": -2.4, "conduction": 3.16}}, "HISS": {"Si": {"valence": 0.0, "conduction": 1.41}, "amorphous HfO₂": {"valence": -2.72, "conduction": 3.63}}, "TASK": {"Si": {"valence": 0.0, "conduction": 1.0}, "amorphous HfO₂": {"valence": -2.12, "conduction": 3.19}}, "r²SCAN": {"Si": {"valence": 0.0, "conduction": 0.76}, "amorphous HfO₂": {"valence": -1.88, "conduction": 2.56}}, "G₀W₀ from HSE06, in the bulk crystal, on HSE06's scale, with no like correction to the defect's levels": {"known_error": "G₀W₀'s edges aren't shown to be better than the hybrids'. It has no vertex terms or vibrations, its gap of Si is 1.41 eV, or 26% over the 1.12 measured at room temperature, and a start from r²SCAN made seven crystals' gaps 6 to 15% narrower.", "Si": {"valence": -0.55, "conduction": 0.86}}}, "lowest held charges as the Fermi level rises through the gap of Si": {"HSE06": ["−2"], "HISS": ["−2"], "TASK": ["−2"], "r²SCAN": ["−2"]}, "charge_transition_levels": [{"charges": "0/−2", "eV": {"HSE06": -0.97, "HISS": -0.82, "TASK": -1.65, "r²SCAN": -1.26}, "against Si": {"under the valence edge": ["HSE06", "HISS", "TASK", "r²SCAN"]}, "in_HSE06": {"both_charges_can_be_the_lowest": true, "mass_weighted_distortion_angstrom_root_u": 35.2, "note": "The two charges differ in their bonds, so the distortion and any relaxation energy include that rebonding, which may have a barrier.", "from the edges of Si, eV": {"over_valence": -0.97, "under_conduction": 2.1}, "from the edges of amorphous HfO₂, eV": {"over_valence": 1.43, "under_conduction": 4.13}, "eV in a cell of twice the area": -1.03}}], "charge_states": [{"charge": "0", "formation_energy_eV": {"HSE06": 1.2, "HISS": 1.1, "r²SCAN": 1.06}, "in_HSE06": {"net_spin_moment_mu_B": 0, "atoms": [{"atom": "O238", "bonds_angstrom": {"O140": 1.417, "Hf190": 2.179, "Hf171": 2.193, "Hf148": 2.204}, "bond_angles_degrees": [67.3, 103.5, 103.8, 106.1, 115.0, 138.9], "iao_charge": -0.39}, {"atom": "O140", "bonds_angstrom": {"O238": 1.417, "Hf148": 2.111, "Hf215": 2.183}, "bond_angles_degrees": [74.4, 131.1, 142.2], "iao_charge": -0.39, "iao_charge_in_the_clean_stack": -0.74}, {"atom": "Hf171", "bonds_angstrom": {"O149": 2.055, "O144": 2.073, "O209": 2.177, "O207": 2.181, "O238": 2.193, "O189": 2.246, "O232": 2.337, "O200": 2.463}, "iao_charge": 1.53, "iao_charge_in_the_clean_stack": 1.56}, {"atom": "Hf190", "bonds_angstrom": {"O231": 2.004, "O186": 2.036, "O209": 2.057, "O216": 2.061, "O162": 2.079, "O238": 2.179}, "iao_charge": 1.52, "iao_charge_in_the_clean_stack": 1.51}, {"atom": "O158", "bonds_angstrom": {"Hf169": 2.005, "Hf147": 2.156, "Hf143": 2.302}, "bond_angles_degrees": [101.9, 125.6, 132.5], "iao_charge": -0.82, "iao_charge_in_the_clean_stack": -0.84}, {"atom": "Hf215", "bonds_angstrom": {"O233": 1.95, "O221": 2.027, "O151": 2.053, "O161": 2.13, "O140": 2.183, "O128": 2.285}, "iao_charge": 1.6, "iao_charge_in_the_clean_stack": 1.61}], "new_bonds_angstrom": {"O140–Hf215": 2.18, "O140–O238": 1.42, "Hf148–O238": 2.2, "Hf171–O238": 2.19, "Hf190–O238": 2.18}, "broken_bonds_angstrom": {"O140–Hf171": 3.39, "O140–Hf190": 3.06, "O158–Hf215": 3.16}, "largest_move_of_a_host_atom_angstrom": {"within 5 Å": 1.43, "beyond": 0.42}, "included_correction_for_periodic_images_eV": -0.01, "near_atoms_angstrom": {"O238": [0.0, 0.0, 0.0], "O140": [1.07, -0.48, 0.8], "Hf190": [-1.92, -0.96, 0.36], "Hf171": [-0.35, 1.49, -1.58], "Hf148": [1.19, -1.56, -1.01], "O209": [-2.17, 0.36, -1.2], "O200": [1.93, 0.55, -1.56], "O231": [-1.76, 0.44, 1.78], "O162": [-0.86, -2.5, -0.56], "O189": [0.05, -0.42, -2.69], "O233": [1.69, 2.02, 1.22], "O232": [-1.17, 2.66, 0.27], "O216": [-1.25, -2.01, 2.0], "Hf215": [2.3, 0.52, 2.3], "O188": [1.4, -2.97, 0.6], "O207": [0.97, 3.09, -0.9], "O161": [0.62, 0.28, 3.58], "O128": [3.76, 0.73, 0.55], "O221": [3.26, -1.22, 1.88], "O144": [0.46, 2.19, -3.35], "O149": [-1.68, 2.88, -2.27], "O186": [-3.7, -1.68, -0.34], "O151": [3.84, 1.54, 3.19], "Hf143": [0.59, 1.15, 5.41], "O158": [2.8, 0.49, 5.42], "Hf169": [3.67, -1.31, 5.56], "Hf147": [3.83, 2.37, 5.17]}}, "change of HSE06's formation energy in a cell of twice the area, eV": -0.01, "higher_forms_without_the_electronic_search": {"HSE06": [{"eV_higher": 0.24, "net_spin_moment_mu_B": 0, "new_bonds_angstrom": {"Hf206–O238": 2.15, "Hf215–O238": 2.05, "O221–O238": 1.47}, "broken_bonds_angstrom": {"O123–Hf211": 2.96, "O128–Hf215": 2.88}}], "r²SCAN": [{"eV_higher": 0.18, "net_spin_moment_mu_B": 0, "new_bonds_angstrom": {"Hf206–O238": 2.15, "Hf215–O238": 2.05, "O221–O238": 1.51}}, {"eV_higher": 0.3, "net_spin_moment_mu_B": 0, "new_bonds_angstrom": {"Hf212–O238": 2.11, "O231–O238": 1.48, "Hf235–O238": 2.16}, "broken_bonds_angstrom": {"O158–Hf215": 3.05}}, {"eV_higher": 0.54, "net_spin_moment_mu_B": 0, "new_bonds_angstrom": {"Hf160–O238": 2.22, "Hf215–O238": 2.09, "O233–O238": 1.48}, "broken_bonds_angstrom": {"O128–Hf215": 3.14}}, {"eV_higher": 0.83, "net_spin_moment_mu_B": 0, "new_bonds_angstrom": {"O140–O238": 1.46, "Hf171–O238": 2.39, "Hf179–O181": 2.61, "Hf215–O238": 2.23}, "broken_bonds_angstrom": {"O158–Hf215": 3.21}}]}}, {"charge": "−2", "formation_energy_eV": {"HSE06": -0.73, "HISS": -0.53, "r²SCAN": -1.47}, "in_HSE06": {"net_spin_moment_mu_B": 0, "atoms": [{"atom": "O238", "bonds_angstrom": {"Hf215": 1.934, "Hf148": 2.079, "Hf206": 2.163}, "bond_angles_degrees": [101.5, 113.0, 142.7], "iao_charge": -0.72}, {"atom": "O109", "bonds_angstrom": {"Si98": 1.598, "Hf141": 1.994}, "bond_angles_degrees": [174.8], "iao_charge": -0.86, "iao_charge_in_the_clean_stack": -0.85}, {"atom": "Hf138", "bonds_angstrom": {"O144": 1.957, "O177": 2.079, "O200": 2.135, "O189": 2.138, "O214": 2.193, "O226": 2.289, "O105": 2.719}, "iao_charge": 1.54, "iao_charge_in_the_clean_stack": 1.54}, {"atom": "O123", "bonds_angstrom": {"Si5": 1.614, "Hf169": 2.058}, "bond_angles_degrees": [140.2], "iao_charge": -0.88, "iao_charge_in_the_clean_stack": -0.88}, {"atom": "Hf211", "bonds_angstrom": {"O184": 1.978, "O181": 2.017, "O175": 2.034, "O131": 2.048, "O202": 2.071}, "iao_charge": 1.54, "iao_charge_in_the_clean_stack": 1.56}, {"atom": "O128", "bonds_angstrom": {"Hf220": 2.08, "Hf136": 2.113, "Hf148": 2.164}, "bond_angles_degrees": [96.4, 102.5, 141.5], "iao_charge": -0.79, "iao_charge_in_the_clean_stack": -0.74}, {"atom": "Hf215", "bonds_angstrom": {"O238": 1.934, "O233": 2.002, "O161": 2.056, "O151": 2.067, "O158": 2.224, "O197": 2.589}, "iao_charge": 1.56, "iao_charge_in_the_clean_stack": 1.61}, {"atom": "O132", "bonds_angstrom": {"Hf224": 2.052, "Hf166": 2.116, "Hf135": 2.229}, "bond_angles_degrees": [98.5, 99.9, 108.1], "iao_charge": -0.79, "iao_charge_in_the_clean_stack": -0.78}], "new_bonds_angstrom": {"O118–Hf143": 2.67, "O128–Hf148": 2.16, "Hf135–O150": 2.16, "Hf135–O188": 2.28, "Hf148–O233": 2.74, "Hf148–O238": 2.08, "O178–Hf236": 2.09, "O197–Hf215": 2.59, "Hf206–O238": 2.16, "Hf215–O238": 1.93, "O221–Hf223": 2.07}, "broken_bonds_angstrom": {"O109–Hf138": 3.2, "O123–Hf211": 3.2, "O128–Hf215": 3.15, "O132–Hf154": 2.84, "Hf135–O178": 3.9, "Hf135–O234": 3.27, "Hf143–O158": 2.89, "O144–Hf171": 2.98, "Hf148–O150": 3.58, "Hf148–O162": 3.77, "Hf148–O189": 3.76, "Hf166–O178": 3.28, "Hf206–O237": 3.39, "Hf215–O221": 3.83}, "largest_move_of_a_host_atom_angstrom": {"within 5 Å": 1.52, "beyond": 0.94}, "included_correction_for_periodic_images_eV": -0.21, "near_atoms_angstrom": {"O140": [-0.11, -0.29, -0.14], "Hf148": [1.82, -0.69, 0.08], "Hf171": [-0.38, 1.32, -1.4], "Hf190": [-1.93, -1.01, 0.36], "O200": [1.74, 0.77, -1.48], "O209": [-2.26, 0.36, -1.2], "O231": [-1.84, 0.45, 1.79], "O233": [1.53, 1.74, 1.33], "O232": [-1.2, 2.58, 0.3], "O238": [1.99, -0.86, 2.15], "O189": [-0.02, 0.16, -3.08], "O216": [-1.22, -1.93, 2.11], "O162": [-1.22, -2.87, -0.31], "O188": [1.44, -2.76, 0.6], "O207": [0.96, 3.1, -0.85], "O128": [3.65, 0.43, 0.42], "Hf215": [1.99, 0.84, 3.06], "Hf136": [3.02, 2.2, -0.54], "O161": [0.17, 0.4, 3.91], "Hf138": [1.86, 1.03, -3.59], "Hf206": [2.64, -2.92, 2.35], "Hf141": [-1.04, -1.01, -4.37], "O144": [0.77, 2.64, -3.81], "O214": [2.87, 2.69, -2.58], "O226": [2.24, -1.19, -3.98], "Hf135": [2.81, -3.78, -0.9], "O184": [0.89, -3.83, 3.06], "Hf220": [5.1, -1.06, 0.3], "Hf166": [4.11, -1.3, -3.02], "O151": [3.83, 1.78, 3.16], "Hf224": [1.75, -3.18, -3.95], "O175": [-0.73, -2.2, 4.87], "O131": [2.37, -2.16, 4.39], "O177": [3.91, 0.71, -3.75], "O197": [1.45, 2.67, 4.82], "O132": [3.54, -3.33, -2.96], "O158": [2.78, 0.52, 5.11], "O109": [0.03, -0.26, -5.88], "Hf211": [0.88, -3.42, 5.0], "O105": [1.97, 1.47, -6.28], "Hf169": [3.65, -1.26, 5.56], "Si98": [0.85, 0.47, -7.04], "O202": [-0.53, -4.93, 5.14], "O181": [2.29, -4.64, 5.78], "O123": [2.77, -2.1, 7.23], "Si5": [3.16, -2.99, 8.52]}}, "change of HSE06's formation energy in a cell of twice the area, eV": -0.13, "higher_forms_without_the_electronic_search": {"HSE06": [{"eV_higher": 0.18, "net_spin_moment_mu_B": 0, "new_bonds_angstrom": {"Hf135–O150": 2.34, "Hf135–O188": 2.19, "Hf148–O238": 2.24, "O178–Hf236": 2.12, "Hf206–O238": 2.14, "Hf215–O238": 1.98, "O221–Hf223": 2.09}, "broken_bonds_angstrom": {"O123–Hf211": 3.16, "Hf135–O178": 3.67, "Hf135–O234": 2.84, "Hf142–O172": 3.12, "Hf166–O178": 3.18, "Hf206–O237": 3.11, "Hf215–O221": 3.06}}], "r²SCAN": [{"eV_higher": 0.11, "net_spin_moment_mu_B": 0, "new_bonds_angstrom": {"Hf135–O150": 2.34, "Hf135–O188": 2.19, "Hf148–O238": 2.24, "O178–Hf236": 2.12, "Hf206–O238": 2.14, "Hf215–O238": 1.99, "O221–Hf223": 2.1}, "broken_bonds_angstrom": {"O123–Hf211": 3.07, "Hf135–O178": 3.67, "Hf135–O234": 2.83, "Hf142–O172": 3.11, "Hf166–O178": 3.17, "Hf206–O237": 3.11, "Hf215–O221": 3.04}}, {"eV_higher": 0.15, "net_spin_moment_mu_B": 0, "new_bonds_angstrom": {"Hf135–O191": 2.39, "Hf146–O203": 2.6, "Hf148–O238": 2.16, "O159–Hf190": 2.81, "O162–Hf205": 2.4, "O178–Hf236": 2.14, "Hf206–O238": 2.12, "Hf215–O238": 1.98, "O221–Hf223": 2.07}, "broken_bonds_angstrom": {"O109–Hf138": 3.13, "O123–Hf211": 2.85, "Hf135–O178": 2.92, "Hf135–O229": 3.1, "O144–Hf171": 3.2, "Hf148–O162": 3.34, "Hf148–O189": 3.33, "Hf166–O178": 3.29, "Hf206–O237": 3.38, "Hf215–O221": 3.24}}]}}], "to_add_to_HSE06's_formation_energies_eV": {"with O from amorphous HfO₂ that is in equilibrium with the element Hf": 5.2}, "charges_tried_and_not_held": {"HSE06": {"−1": "a hole lay in the stack's own filled states, wholly or in part"}, "r²SCAN": {"−1": "a hole lay in the stack's own filled states, wholly or in part"}}, "agreement_of_the_functionals": {"formation_energies_of_one_sign": "2 of 2"}, "run_times": ["r²SCAN relaxation in our DFT code, 22 runs (237 to 238 atoms): 120 to 937 s each on 16 vCPUs (AMD EPYC, AMD EPYC 9755, Intel Xeon, Intel Xeon 6975P-C).", "search of the defect's forms with the learned potential PET-MAD, 2 runs (238 atoms): 435 to 513 s each on 16 vCPUs (AMD EPYC).", "r²SCAN single point with a search for lower states in our DFT code, 3 runs (237 to 238 atoms): 243 to 757 s each on 16 vCPUs (AMD EPYC, Intel Xeon).", "r²SCAN rough single points on the proposed forms in our DFT code, 6 runs (238 atoms): 149 to 322 s each on 16 vCPUs (AMD EPYC, AMD EPYC 9755, Intel Xeon).", "relaxations with a learned potential, and not DFT, 4 runs (238 atoms): 11 to 22 s each on one shared H100.", "HSE06 relaxation in our DFT code, 5 runs (237 to 238 atoms): 712 to 2,329 s each on 16 vCPUs (AMD EPYC, Intel Xeon).", "HSE06 single point with a search for lower states in our DFT code, 3 runs (237 to 238 atoms): 1,194 to 1,473 s each on 32 vCPUs (AMD EPYC).", "HSE06 relaxation in our DFT code (238 atoms): 920 s on 32 vCPUs (AMD EPYC).", "HISS single point with a search for lower states in our DFT code, 3 runs (237 to 238 atoms): 1,365 to 1,519 s each on 32 vCPUs (AMD EPYC).", "TASK single point with a search for lower states in our DFT code, 3 runs (237 to 238 atoms): 240 to 387 s each on 16 vCPUs (AMD EPYC, Intel Xeon).", "HSE06 relaxation in our DFT code (474 atoms): 61 s on one H200.", "HSE06 relaxation in our DFT code, 2 runs (475 atoms): 61 to 72 s each on one H100."]}